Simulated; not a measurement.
{"formula": "MnFe4Ru", "space_group": "F-43m", "property": "plasma frequency and Fermi velocity", "method": {"name": "r²SCAN", "program": "The DFT code and BoltzTraP2 26.3.1", "known_error": "In our tests on 28 metals, its plasma frequencies missed the measured ones by 13% in the median and were mostly too high, most of all in the magnets Fe and FeSn, at 1.7 and 2.6 times the measured."}, "notes": ["BoltzTraP2 interpolated the bands from 104 irreducible k-points. The sums over the Fermi surface are at 300 K, without spin–orbit coupling. The plasma frequency is Drude's, unscreened. All electrons are taken to have one mean free path λ, which isn't calculated. Correlations that make electrons heavier are left out.", "These are the figures of the magnetic order that is given, and can change much with that order.", "The remaining notes are on the crystal's structure and ground state.", "r²SCAN puts the magnetic metals Cr, Fe and Co too low in energy beside many of their compounds, so one that has been made can seem unstable, most of all where that element is among its competing phases.", "r²SCAN can give a metal moments that are too large, or that the real one lacks, and can choose the wrong order."], "caution": "The crystal's structure or ground state is in some doubt; see the notes after the results.", "structure": {"cell": {"a": 6.731}, "sites": [["Mn", "4a", 0, 0, 0], ["Fe", "16e", 0.6241, 0.6241, 0.6241], ["Ru", "4c", 0.25, 0.25, 0.25]], "relaxed_in": "r²SCAN", "starting_structure": "a calculated one from the Alexandria database"}, "values": {"plasma_frequency_eV": 3.46, "rms_fermi_velocity_1e5_m_per_s": 2.79, "resistivity_times_mean_free_path_1e-16_ohm_m2": 12.7, "spin_polarisation_of_current_percent": -23}, "ground_state": {"method": "r²SCAN", "program": "dft", "energy_above_hull_meV_per_atom": 151, "magnetic_order": "ferrimagnetic", "kind_of_order_is_decided_in_this_method": false}, "notes_on_the_results": {"notes": ["The mean plasma frequency is 2.15 eV for the majority spin and 2.71 eV for the minority spin, which add in squares. In these sums the two spins have 0.15 and 0.60 states per eV and atom, with root-mean-square velocities of 3.82 and 2.45 × 10⁵ m/s. With one relaxation time, the current's spin polarisation is 23%, in favour of the minority spin.", "The remaining notes are on the crystal's structure and ground state.", "The magnetic order is undecided, since the lowest states are too close to rank with confidence.", "The ground state leaves out spin–orbit coupling, which is strong on Ru, and can change or remove the moments, and with them the order and any gap."]}, "run_times": {"this_property": ["r²SCAN single point with band energies, 2 runs (6 atoms, 11×11×11 k-mesh, spin-polarised): 31 s (bands at 104 k-points) and 35 s (bands at 45 k-points) on 4 vCPUs (Intel Xeon).", "r²SCAN single point with band energies (6 atoms, 11×11×11 k-mesh, bands at 320 k-points, spin-polarised): 12 s on 16 vCPUs (AMD EPYC).", "BoltzTraP2, band interpolation and Boltzmann transport, 2 runs (6 atoms, 11 bands): 6 s (45 irreducible k-points) and 7 s (104 irreducible k-points) on 4 vCPUs (AMD EPYC).", "Together these used 8.5 vCPU-minutes."]}}